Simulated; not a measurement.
{"formula": "Ca2Rh3Ir2B4", "space_group": "Fmmm", "property": "orbital make-up of the electronic states", "method": {"name": "r²SCAN, with Löwdin's projections of the states", "program": "our DFT code", "known_error": "In our tests on 61 crystals, our DFT code and VASP agreed within 0.05 eV on a centre and 1 point on a share nine times in ten, but another choice of orbitals often changes a share by 10 to 60% of itself, and typically moves a centre by 0.1 eV, or by 0.3 for an early metal's d and 0.7 for a metal's p."}, "notes": ["Our DFT code projects the states on free atoms' orbitals, made orthogonal by Löwdin's method, and our own script averages over energy, so counts and shares are approximate.", "A shell's centre is the mean energy of the middle 80% of its filled states, over all its element's atoms, and its marks are the means around their 10% and 90% points. Its count includes its share of the bonds, so a formally empty shell has one too.", "Energies are from the Fermi level, and states are counted down to −12 eV, or −17 for B 2p. A shell may have gaps between its marks, so its centre is a mean and needn't be a level. Weight in a distant band can pull a mark far out, and the centre too.", "Densities of states are of both spins, and are converged to about 5%, except beside narrow peaks and in dips. Those at the Fermi level are averaged over about 0.1 eV, so beside a steep edge they take in its tail.", "The rest of the states lies in shells that aren't named, such as most elements' outer s, or in no orbital, as between the atoms. Most metals' empty p shells aren't projected on, so their neighbours' counts and shares take in part of that weight.", "The empty d shell of Ca is projected on for the shares, and not for the counts.", "The d shell of Ca is wide enough to take in part of the neighbours' states, so its weight at the Fermi level can be too high.", "These states are calculated without spin–orbit coupling, which would split Ir 5d."], "values": {"filled_shells": {"Rh 4d": {"electrons_per_atom": 8.3, "centre_eV": -3.34, "lower_mark_eV": -6.2, "upper_mark_eV": -1.3}, "Ir 5d": {"electrons_per_atom": 8.0, "centre_eV": -3.27, "lower_mark_eV": -6.7, "upper_mark_eV": -1.0}, "B 2p": {"electrons_per_atom": 2.5, "centre_eV": -4.12, "lower_mark_eV": -6.6, "upper_mark_eV": -0.9}}, "states_at_the_fermi_level_per_eV_per_atom": 0.36, "mean_states_per_eV_per_atom_in_ranges_from_the_fermi_level": {"−1.5 to 0 eV": 0.57, "−0.3 to 0 eV": 0.36, "0 to 0.3 eV": 0.25, "0 to 1.5 eV": 0.22}, "shares_at_the_fermi_level_percent": {"B 2p": 37, "Ir 5d": 22, "Rh 4d": 20, "Ca 3d": 9, "the rest": 12}, "states_at_the_fermi_level_per_eV_per_atom_of_its_element": {"Ca 3d": 0.18, "Rh 4d": 0.27, "Ir 5d": 0.44, "B 2p": 0.37}}, "structure": {"cell": {"a": 5.516, "b": 9.763, "c": 11.229}, "sites": [["Ca", "8i", 0, 0, 0.3586], ["Rh", "4a", 0, 0, 0], ["Rh", "8f", 0.25, 0.25, 0.25], ["Ir", "8e", 0.25, 0.25, 0], ["B", "16m", 0, 0.1632, 0.1294]], "relaxed_in": "r²SCAN", "starting_structure": "a calculated one from the Open Quantum Materials Database"}, "ground_state": {"method": "r²SCAN", "program": "our DFT code", "energy_above_hull_meV_per_atom": 52, "magnetic_order": "none"}, "notes_on_the_results": {"notes": ["Within 1.5 eV of the Fermi level the density of states, per eV and atom and averaged over about 0.1 eV, is highest (1.03) at −1.35 eV. Within 1.5 eV of the Fermi level it is lowest (0.066) at +0.45 eV."]}, "run_times": {"this_property": ["Our DFT code, r²SCAN single point with density of states, 2 runs (11 atoms, 8×8×8 k-mesh, 15×15×15 k-mesh for the density of states): 18 to 29 s each on 16 vCPUs.", "Of these, the runs added for the analysis of the shells (methods run: r²SCAN) used 4.8 vCPU-minutes.", "Of these, the runs added for the analysis of the Fermi level (methods run: r²SCAN) used 7.7 vCPU-minutes.", "A calculation may also rest on runs that weren't added for it."]}}